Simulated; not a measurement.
{"formula": "TaW2", "space_group": "C2/m", "property": "Bader charges", "method": {"name": "r²SCAN, with Bader's analysis of the density", "program": "our DFT code", "known_error": "In our tests on over 100 crystals, our DFT code's and VASP's mean charges of an element differed by 0.01 e in the median, and by about 0.3 e at most, in perchlorates, where our DFT code's match a calculation with all the electrons."}, "notes": ["Sites are numbered by element in the order of the structure's list, and are given only where an element's atoms differ by 0.05 e or more.", "A Bader charge is not an oxidation state: in a salt it's usually smaller, and in an alloy it also counts how the atoms share the space.", "Our own script averages the atoms' charges, and gives any maximum of the density on a bond between two like atoms of a non-metal or metalloid to those atoms.", "Electrons between the atoms, as in an electride, count as an atom's unless the density has a maximum there.", "The values leave out spin–orbit coupling."], "caution": "The crystal's structure or ground state is in some doubt; see the notes after the results.", "values": {"mean_charges_e": {"Ta": 0.59, "W": -0.3}, "charges_of_unlike_sites_e": {"W1": -0.22, "W2": -0.38}, "mean_basin_volumes_Å3": {"Ta": 14.9, "W": 17.2}}, "structure": {"cell": {"a": 10.163, "b": 3.196, "c": 6.43, "beta": 108.78}, "sites": [["Ta", "4i", 0.1644, 0, 0.0854], ["W", "4i", 0.1647, 0, 0.5798], ["W", "4i", 0.4998, 0, 0.2558]], "relaxed_in": "r²SCAN", "starting_structure": "a calculated one from the Alexandria database"}, "ground_state": {"method": "r²SCAN", "program": "our DFT code", "energy_above_hull_meV_per_atom": 24, "magnetic_order": "none"}, "notes_on_the_results": {"notes": ["The remaining notes are on the crystal's structure and ground state.", "The crystal lies 24 meV per atom above another structure of this formula, one from OQMD in space group I4/mmm."]}, "run_times": {"this_property": ["Our DFT code, r²SCAN single point with Bader charges (6 atoms, 972 k-points): 91 s on 4 vCPUs (Intel Xeon)."]}}